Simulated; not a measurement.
{"formula": "Li4CaIn8", "space_group": "I4/mmm", "property": "optical response and colour of a metal", "method": {"name": "r²SCAN", "program": "dft", "known_error": "In our tests on 21 metals, its reflectance near 633 nm missed the measured one by 4 percentage points in the median, but by 19 to 28 in copper, TiN and AuAl₂, and in an earlier test by 38 in VN."}, "notes": ["The spectrum is that of independent particles, without local fields or spin–orbit coupling. The free electrons' damping isn't calculated, but taken as 0.1 eV. The transitions between bands are smeared by 0.1 eV, and their lifetimes, which would smooth peaks and dips, are left out.", "A reflectance is a flat surface's at normal incidence, and the colour is that of its mirror reflection in daylight. They and ε are means over polarisations. The film is free-standing and has that mean ε, and the sunlight is AM1.5G. The sphere is far smaller than the wavelength, and a value for a range is a mean over photon energy. The dip is the lowest clear local minimum from 390 to 750 nm, and its place is only rough.", "The lowest plasmon is taken as the first energy at which ε₁ rises through zero with an ε₂ under 2, or under 5 if that zero is sharp. The strongest peak of energy loss can lie far higher. Over 8 eV ε₁ often grazes zero, so the plasmon can be many eV wide, and another zero could have counted. Its energy hasn't been tested against measurement."], "structure": {"cell": {"a": 9.802, "c": 5.986}, "sites": [["Li", "8f", 0.25, 0.25, 0.25], ["Ca", "2a", 0, 0, 0], ["In", "8i", 0.3397, 0, 0], ["In", "8j", 0.276, 0.5, 0]], "relaxed_in": "r²SCAN", "starting_structure": "a calculated one from the Alexandria database"}, "values": {"unscreened_plasma_energy_of_free_electrons_eV": 4.93, "least_unscreened_plasma_energy_over_polarisations_eV": 4.28, "polarisation_of_plasmon_and_onset": "along c", "lowest_plasmon_eV": 11.32, "interband_onset_eV": null, "reflectance_percent": {"450 nm": 73, "550 nm": 71, "633 nm": 72, "650 nm": 72}, "permittivity_at_633_nm": {"ε1": -17, "ε2": 23}, "dip_in_reflectance": {"wavelength_nm": 520, "reflectance_percent": 70}, "interband_ε2": {"0.5 eV": 107, "0.75 eV": 66, "1 eV": 55, "1.25 eV": 53, "1.5 eV": 34, "2 eV": 23, "3 eV": 11, "5 eV": 2.6}, "plasmonic_quality_−ε1/ε2_at_633_nm": 0.71, "colour_CIELAB": {"L*": 88, "a*": 2, "b*": -1, "C*": 2}, "sunlight_absorbed_by_an_opaque_piece_percent": 25, "daylight_through_a_10_nm_film_percent": 18, "width_of_hyperbolic_range_eV": 0.0, "absorption_of_a_small_sphere_in_water_um2_per_um3": {"400 to 700 nm": 11, "700 to 1350 nm": 2.8}, "mean_interband_ε2_from_800_to_2500_nm": 59}, "ground_state": {"method": "r²SCAN", "program": "dft", "energy_above_hull_meV_per_atom": 42, "magnetic_order": "none"}, "notes_on_the_results": {"notes": ["The free electrons' plasma energy is 4.93 eV (4.3 across c and 6.0 along c). The plasmon is given for light polarised along c, where the crystal conducts best. With the transitions between bands, the lowest plasmon lies at 11.32 eV, where that polarisation's ε₁ rises through zero and ε₂, with the free electrons' part, is 0.17.", "For light polarised along c, the ε₂ of the transitions between bands is already over 1 at 0.3 eV, the lowest energy that is looked at, so no onset is given. A clear window, in which it stays under 1 just above the plasmon, is looked for only where the plasmon lies under 5 eV.", "At 633 nm, by axis, ε is −13 + 27i across c and −24 + 16i along c. Depending on the polarisation, it reflects 68% across c and 81% along c, a contrast of 13 points.", "The absorption of a small sphere of it in water has no strong, clear peak between 0.5 and 5 eV, but rises to 160 μm² per μm³ by 5 eV. The sphere's plasmon needs ε₁ near −3.5 and a small ε₂."]}, "run_times": {"this_property": ["r²SCAN single point with independent-particle optics (13 atoms, 256 k-points, 128-point k-mesh for the optics, 152 bands, k·p interpolation between the k-points): 3.0 min on 4 vCPUs (Intel Xeon)."]}}